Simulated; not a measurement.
{"formula": "Ge4Se3S", "space_group": "P-1", "property": "a dopant's or impurity's charge states, levels and formation energy", "of": {"defect": "P on Se's site", "site": ["Se", "2i", 0.2075, 0.697, 0.1512]}, "series": ["Guests on Se's site in Ge4Se3S (P-1)", "P on Se's site in different crystals"], "results": {"r²SCAN+rVV10": {"method": {"name": "r²SCAN+rVV10 supercell at one k-point, searched from several starting structures in PBEsol, corrected for its size, and set against HSE06's band edges, with the energies of the states that are stable or nearly so from a larger supercell of 144 atoms at four k-points", "program": "VASP 6.6.1 for the supercells and the alignment of the band edges, and our DFT code for the host's permittivities, gap in HSE06 and competing phases, with our own scripts for the search, the relaxations and the size correction", "known_error": "As it's run here, 23 levels of single acceptors were 0.20 eV from measured ones on average, or 48% of their mean depth, and mostly too deep. It gave no value for 1 more, which may be the harder ones. The tests of the method as it's run here weren't blind: the calculation, and our rules for which values count, were refined after results on those cases had been seen, though nothing was fitted to them. With earlier builds and no larger supercell, a blind test missed our pass mark on 15 acceptors, whose depths were 0.20 eV from measured ones on average (75% of the mean depth), and mostly too large. Formation energies were checked only for 8 interstitial 3d metals in Si, and were 0.43 eV (16%) from measured ones on average, and mostly too low.", "formation_energies": "They are VASP's, all raised by 0.01 eV, which is our DFT code's difference from it on single points at a charge of −1, each with its own elements. That is because VASP's PAW files here are lighter."}, "values": {"host_band_gap_in_HSE06_eV": 1.46, "stable_charges": [0, -1], "transition_levels": [{"charges": "0/-1", "rests_on": "a hydrogen-like model with r²SCAN's band mass", "above_valence_band_eV": 0.04, "below_conduction_band_eV": 1.41, "kind": "shallow acceptor"}], "formation_energy_with_fermi_level_at_valence_band_top_eV": {"+1": 1.22, "0": 1.11, "-1": 1.15}, "formation_energy_with_fermi_level_in_mid_gap_eV": 0.43, "growth_for_these_energies": {"favours_the_defect": "most", "chemical_potentials_from_elements_at_0_K_eV": {"P": -0.09, "Se": -0.48}, "in_equilibrium_with": ["the phases into which the crystal would decompose, in its place", "elemental Ge", "solid GeSe from Alexandria", "solid GePS (structure by analogy)", "solid GeS₂ from the Materials Project"]}}, "bader_charges": {"method": "Bader's partition of r²SCAN+rVV10's density in our DFT code, on VASP's structures and spins, in units of e. They are usually much smaller than formal charges.", "by_the_cell's_charge": {"−1": {"guest": -0.81, "atom_that_it_replaces": -0.68, "nearest_neighbours": [{"element": "Ge", "count": 4, "mean_charge": 0.64, "in_the_perfect_crystal": 0.72}]}}}, "second_code": {"method": "Our DFT code repeated the stable states in r²SCAN+rVV10 as single points on VASP's structures and spins, with its own PAW files and its own energies of the elements. It then searched each for a lower electronic state, with the spin free and the atoms held. The structures, the band edges, any change in a larger supercell and any hydrogen-like estimate are taken from the first calculation, so those aren't checked.", "formation_energy_from_the_elements_in_mid_gap": {"VASP_eV": 0.82, "dft_eV": 0.82, "difference_as_percent": 1.0}, "search_by_charge": {"−1": "It found no state more than 0.05 eV lower."}}}, "HSE06": {"method": {"name": "HSE06 supercell at one k-point, with the atoms relaxed from where r²SCAN+rVV10 left them after a search in PBEsol, and corrected for its size, with r²SCAN+rVV10's changes of energy in a larger supercell of 144 atoms at four k-points", "program": "Our DFT code, after the semilocal runs in VASP 6.6.1, with our own scripts for the search, the relaxations and the size correction", "known_error": "As it's run here, 22 levels of single acceptors were 0.12 eV from measured ones on average, or 29% of their mean depth. It gave no value for 2 more, which may be the harder ones. The tests of the method as it's run here weren't blind: the calculation, and our rules for which values count, were refined after results on those cases had been seen, though nothing was fitted to them."}, "values": {"host_band_gap_eV": 1.47, "stable_charges": [1, -1], "further_charges_may_be_stable": true, "transition_levels": [{"charges": "+1/-1", "above_valence_band_eV": 0.07, "below_conduction_band_eV": 1.4}]}}, "DD-RSH-CAM": {"method": {"name": "DD-RSH-CAM supercell at one k-point, with the atoms relaxed from where r²SCAN+rVV10 left them after a search in PBEsol, and corrected for its size, with r²SCAN+rVV10's changes of energy in a larger supercell of 144 atoms at four k-points", "program": "Our DFT code, after the semilocal runs in VASP 6.6.1, with our own scripts for the search, the relaxations and the size correction", "known_error": "As it's run here, 20 levels of single acceptors were 0.53 eV from measured ones on average, or 122% of their mean depth, and mostly too deep. We count that as a miss. It gave no value for 4 more, which may be the harder ones. The tests of the method as it's run here weren't blind: the calculation, and our rules for which values count, were refined after results on those cases had been seen, though nothing was fitted to them."}, "values": {"host_band_gap_eV": 1.41, "stable_charges": [1, -1], "further_charges_may_be_stable": true, "transition_levels": [{"charges": "+1/-1", "above_valence_band_eV": 0.06, "below_conduction_band_eV": 1.35}]}}}, "agreement": "The functionals r²SCAN+rVV10, HSE06 and DD-RSH-CAM agree that this defect can turn negative (an acceptor level), but not on whether it can also turn positive (a donor level): in r²SCAN+rVV10 it is stable at a charge of 0 and −1; in HSE06 and DD-RSH-CAM at +1 and −1. A level counts here however deep it is, and needn't dope the crystal. Further charges may be stable in HSE06 and DD-RSH-CAM. The one level that can be compared is (+1/−1): HSE06 and DD-RSH-CAM put it 5% and 4% of the way up their gaps, and differ by 1% of the gap. These results aren't independent: the hybrids start from r²SCAN+rVV10's structures and spins, or from each other's, and try no other charge, and r²SCAN+rVV10 takes HSE06's band edges.", "formation_energy_from_the_elements_in_mid_gap": {"about": "The guest comes from its element at 0 K, and any atom that it replaces returns to its own, so no compound limits their chemical potentials. The Fermi level is in the middle of HSE06's gap, and each method has its own lowest charge there. The elements have r²SCAN's structures and magnetic orders in each method, but for weak moments and moves worth under 0.05 eV, and any change that r²SCAN found in a larger supercell is added in each. Unless it's noted otherwise, the r²SCAN and rev-vdW-DF2 values are VASP's, shifted by our DFT code's difference from it on single points in r²SCAN. The HSE06 value comes from the same code and supercells as its levels, with no dispersion forces. The rev-vdW-DF2 value comes from single points in VASP on r²SCAN's structures and spins, at each charge within 0.5 eV of the lowest in r²SCAN. HSE06's and rev-vdW-DF2's formation energies haven't been checked against measurements.", "r²SCAN+rVV10": {"program": "VASP, shifted towards our DFT code", "charge": -1, "energy_eV": 0.82}, "HSE06": {"program": "our DFT code", "charge": -1, "energy_eV": 0.87, "by_charge_with_fermi_level_at_valence_band_top_eV": {"+1": 1.47, "−1": 1.6}}, "rev-vdW-DF2": {"program": "VASP, shifted towards our DFT code", "charge": -1, "energy_eV": 0.84}, "agreement": {"on_the_sign": "they agree", "spread_eV": 0.05, "spread_as_percent_of_the_mean_size": 6}}, "explaining_quantities": {"about": "These are for the first supercell, and the charges that came out stable, except those whose energy is only an estimate. Each functional relaxes from the last one's structure, and stops once it's predicted to gain under 8 meV more (16 in r²SCAN, after its first step), so distances may be a few hundredths of an Å off its own minimum, or still the last one's. One k-point can split bonds that should be equal, by as much as 6% for a soft centre in a narrow gap, and so a splitting of that size doesn't show a real distortion. A guest's move off its site may be false too. Orbitals are Kohn–Sham ones at the supercell's one k-point, which misses the band edges, and count from that functional's own valence-band top with no correction for the cell's charge, so they aren't transition levels. The nearest atoms needn't all be bonded.", "host_band_edges_on_r²SCAN+rVV10's_structure_with_the_mean_potentials_aligned": {"r²SCAN+rVV10": {"valence_band_top_eV": 0.0, "conduction_band_bottom_eV": 1.1}, "HSE06": {"valence_band_top_eV": -0.16, "conduction_band_bottom_eV": 1.3}}, "host_static_permittivity_in_r²SCAN_principal_values": [17.0, 17.6, 21.9], "r²SCAN+rVV10": {"moments_and_shares": "within VASP's atomic spheres", "nearest_atoms_of_the_replaced_atom_Å": {"Ge": [2.55, 2.55, 2.58]}, "by_charge": {"-1": {"nearest_atoms_Å": {"Ge": [2.43, 2.44, 2.45, 2.53]}, "guest_off_its_site_Å": 0.08, "largest_move_of_a_host_atom_Å": 0.94, "the_cell's_moment_μB": 0, "highest_filled_orbital": {"eV": -0.1, "percent_on_the_guest": 3}, "lowest_empty_orbital": {"eV": 1.22, "percent_on_the_guest": 0}}}}, "HSE06": {"moments_and_shares": "Hirshfeld's and Voronoi's, in our DFT code", "nearest_atoms_of_the_replaced_atom_Å": {"Ge": [2.54, 2.55, 2.56]}, "by_charge": {"+1": {"nearest_atoms_Å": {"Se": [2.33], "Ge": [2.44, 2.49, 2.5]}, "guest_off_its_site_Å": 0.84, "largest_move_of_a_host_atom_Å": 0.56, "the_cell's_moment_μB": 0, "highest_filled_orbital": {"eV": -0.14, "percent_on_the_guest": 5}, "lowest_empty_orbital": {"eV": 1.35, "percent_on_the_guest": 9}}, "-1": {"nearest_atoms_Å": {"Ge": [2.43, 2.44, 2.45, 2.52]}, "guest_off_its_site_Å": 0.1, "largest_move_of_a_host_atom_Å": 0.93, "the_cell's_moment_μB": 0, "highest_filled_orbital": {"eV": -0.09, "percent_on_the_guest": 4}, "lowest_empty_orbital": {"eV": 1.59, "percent_on_the_guest": 1}}}}, "DD-RSH-CAM": {"moments_and_shares": "Hirshfeld's and Voronoi's, in our DFT code", "nearest_atoms_of_the_replaced_atom_Å": {"Ge": [2.55, 2.56, 2.57]}, "by_charge": {"+1": {"nearest_atoms_Å": {"Se": [2.33], "Ge": [2.45, 2.5, 2.51]}, "guest_off_its_site_Å": 0.84, "largest_move_of_a_host_atom_Å": 0.56, "the_cell's_moment_μB": 0, "highest_filled_orbital": {"eV": -0.12, "percent_on_the_guest": 5}, "lowest_empty_orbital": {"eV": 1.32, "percent_on_the_guest": 9}}, "-1": {"nearest_atoms_Å": {"Ge": [2.44, 2.45, 2.46, 2.53]}, "guest_off_its_site_Å": 0.09, "largest_move_of_a_host_atom_Å": 0.93, "the_cell's_moment_μB": 0, "highest_filled_orbital": {"eV": -0.08, "percent_on_the_guest": 4}, "lowest_empty_orbital": {"eV": 1.55, "percent_on_the_guest": 1}}}}}, "structure": {"host": {"relaxed_in": "r²SCAN+rVV10", "relaxed_by": "our DFT code", "cell": {"a": 5.879, "b": 5.879, "c": 11.485, "alpha": 101.76, "beta": 102.22, "gamma": 100.71}, "sites": [["Ge", "2i", 0.1277, 0.246, 0.1248], ["Ge", "2i", 0.2418, 0.616, 0.6208], ["Ge", "2i", 0.2437, 0.8702, 0.3798], ["Ge", "2i", 0.3627, 0.2547, 0.8678], ["Se", "2i", 0.2075, 0.697, 0.1512], ["Se", "2i", 0.2975, 0.8064, 0.8498], ["Se", "2i", 0.3033, 0.2989, 0.3545], ["S", "2i", 0.1889, 0.2112, 0.6502]], "starting_structure": "an ordered model of a disordered alloy, made by putting other elements into a structure from the Materials Project or the Crystallography Open Database and relaxing it with the learned potential PET-OMat"}, "defect_in_r²SCAN+rVV10": {"supercell_vectors_Å": [[-11.759, 0.017, -0.021], [3.539, -2.952, -10.849], [-3.71, -11.548, 0.007]], "the_16_nearest_atoms_from_the_guest_by_charge_Å": {"-1": [["Ge", 0.03, -2.41, -0.29], ["Ge", 2.4, 0.38, -0.22], ["Ge", -0.52, 0.4, 2.36], ["Ge", -1.1, 0.94, -2.07], ["Ge", -3.41, 0.44, -0.13], ["Ge", -1.11, 3.31, -0.22], ["Se", 0.47, -2.8, 2.22], ["S", 2.93, 0.02, 2.17], ["S", -2.93, 0.04, 2.2], ["Se", 1.2, 1.55, -3.11], ["Se", -1.3, -1.43, -3.14], ["Se", 2.31, 2.93, 0.05], ["Se", -0.64, 2.95, 2.23], ["Se", -2.48, -2.84, 0.04], ["Ge", 2.04, -1.66, -2.99], ["Se", 3.41, -2.86, 0.04]]}}}, "notes": {"on all the methods": ["Charges from +1 to −1 were calculated, in a supercell of 64 atoms whose images lie 11.8 Å apart. There, at one mean-value k-point, away from Γ, VASP relaxed 84 defect structures with PBEsol, and then, with r²SCAN+rVV10, the best at each charge that the defect held. A relaxation stops, often at its first step in the second functional, once it is predicted to gain under 4 meV more in the first or 8 meV in the second (16 after its first step), and that gain is counted. One that runs out of steps may have up to 50 meV left. The size correction (after Kumagai and Oba) uses a static permittivity of 17 to 22 by axis. Of the structures in PBEsol, 24 began from random distortions on the reported site, at charges of +1 and −1, and ten of these came to no usable end. Where PBEsol left other forms near the best there, the lowest few were relaxed in r²SCAN+rVV10 too. Last, two in PBEsol began from the best structure of a nearby charge. That stage found no clearly lower state that is counted. Each of three sites of Se had its own search through the charges. The numbers here are for the site Se1, on which the defect costs least in r²SCAN+rVV10, to within 0.05 eV, at a charge of −1.", "The levels on the other sites are only for information, and are from r²SCAN+rVV10's energies in the first supercell, counted from HSE06's valence-band top. On Se3 it costs as much in mid-gap, and has (0/−1) shallow, about 0.042 eV from the valence-band top by a hydrogen-like model. On Se2 it costs 0.15 eV more in mid-gap, and has (+1/0) at 0.00 eV; (0/−1) at 0.05 eV.", "Only the nearest neighbours are listed, so longer bonds may be left out.", "An element's sites are numbered in the order in which the structure lists them.", "Every value leaves out spin–orbit coupling, which in r²SCAN+rVV10 hardly changes the host's gap.", "The host was relaxed with its symmetry kept. On a coarser k-mesh that both codes took, VASP's gap with the supercell's PAW files differs from our DFT code's in HSE06 by −0.006 eV (−0.4%), and in DD-RSH-CAM by +0.026 eV (+1.8%).", "DD-RSH-CAM's share of exact exchange comes from the electronic permittivity in r²SCAN, and wasn't made self-consistent. Fitted to the screening in the random-phase approximation on r²SCAN's bands, its inverse range is 1.24 Å⁻¹.", "The search can still miss a lower structure. In 91 settled defects of a random sample, twelve further random starting structures at each charge that they held lowered the least energy at some Fermi level by over 0.1 eV in 11, in r²SCAN's first supercell. The median of those falls was 0.4 eV (17% of the gap), and the largest 1.9 eV. Counting unstable charges too, 27 of 424 states fell by over 0.1 eV. This record's values include no such further random structures.", "To scale any error here, 0.1 eV is 6.9% of this crystal's gap in HSE06. The tests and other runs of ours that the methods' notes cite mostly used earlier builds of the programs."], "on r²SCAN+rVV10": ["Aligned by the mean electrostatic potential, HSE06's valence-band top lies 0.16 eV below r²SCAN+rVV10's, and its conduction-band bottom 0.19 eV above r²SCAN+rVV10's, whose gap is 1.10 eV with the supercell's settings. Unless it is said below, a deep level stays put while those edges move, so its depth changes by that edge's shift.", "With r²SCAN+rVV10, VASP also relaxed the states that are stable or nearly so in a larger supercell, of 144 atoms whose images lie 15.6 Å apart, and corrected them likewise. That changed their energies by +0.04 eV at +1 and +0.05 eV at −1. In that cell they and the perfect crystal were last relaxed with four k-points in place of one, which by itself changed their energies by up to 0.01 eV. The results include those changes, while the structures are the first cell's. Any other charge takes the change of the nearest one that was repeated. Counting from the valence-band top, the first cell alone gave (0/−1) shallow, about 0.042 eV from the valence-band top by a hydrogen-like model.", "The level (0/−1) is shallow: no deeper state of its hole was found by a search that began in PBEsol, and a hydrogen-like model with a calculated band mass of 1.1 free-electron masses binds it by roughly 0.042 eV. No positive state was found to be stable in the gap (though the crossing (+1/−1) lies only 0.03 eV inside the valence band).", "At a charge of −1, it has 4 Ge at 2.43 to 2.53 Å, where Se had 3 Ge at 2.55 Å, and one Ge atom has moved 0.9 Å towards the defect's site.", "At a charge of +1 it or the atoms near it can rearrange, but the best such structure that was found misses being stable by 0.11 eV where it comes nearest: it has 1 Se at 2.35 Å and 3 Ge at 2.44 to 2.51 Å, where Se had 3 Ge at 2.55 Å, and lies 0.8 Å off the site.", "These energies put the crystal 31 meV per atom above its competing phases of other formulas, so it is taken as level with them, which narrows the chemical potentials' range or fixes them.", "With the Fermi level less than 0.30 eV below the conduction-band bottom its energy is below zero, so it would form until it had pushed the Fermi level back.", "The chemical potentials rest on energies at 0 K in r²SCAN+rVV10, by our DFT code, of the elements, the host and any competing phases, each relaxed within its symmetry and searched for lower magnetic states in small cells. Those phases were picked from lists of known and predicted crystals by earlier calculations and learned potentials' estimates, so one may have been missed. Unmeasured cells that seem to be only the host with a little of the guest weren't counted.", "The potentials depend on a compound of which our lists have no measured structure. If it isn't really so stable, the defect would usually cost less."], "on HSE06": ["Our DFT code then relaxed the perfect cell and three of the defect's structures in HSE06, on the same lattice but without dispersion forces. The perfect cell's atoms moved by up to 0.02 Å, which gained 0.02 eV, and the defect's structures were given the same moves beforehand. The valence-band top and the gap of 1.47 eV are HSE06's by our DFT code for the crystal's own cell, whose atoms were relaxed likewise, but on a k-mesh and with its symmetry kept. That widened the gap by 0.01 eV.", "At each structure's end our DFT code searched for a lower electronic state, with the net spin free. The atoms were held in that search, so it can miss a state that is lower only once they have moved. For the states that count it found none more than 0.03 eV lower.", "With r²SCAN+rVV10, VASP also relaxed the states that are stable or nearly so in a larger supercell, of 144 atoms whose images lie 15.6 Å apart, and corrected them likewise. That changed their energies by +0.04 eV at +1 and +0.05 eV at −1. In that cell they and the perfect crystal were last relaxed with four k-points in place of one, which by itself changed their energies by up to 0.01 eV. HSE06 wasn't run in that cell, and its energies at those charges are given the same changes. Any other charge takes the change of the nearest one that was repeated.", "As the Fermi level rises through the gap, the defect's charge goes from +1 to −1. (+1/−1) lies 0.07 eV above the valence-band top and 1.40 eV below the conduction-band bottom. It takes more than one electron at once, but there the charge 0 lies 0.03 eV higher by a hydrogen-like estimate, so near that a negative U isn't shown.", "Counting from the valence-band top, the study from r²SCAN+rVV10's energies, in HSE06's gap of 1.46 eV on r²SCAN's structure, has (0/−1) shallow, about 0.042 eV from the valence-band top by a hydrogen-like model.", "At a charge of −1, it has 4 Ge at 2.43 to 2.52 Å, where Se had 3 Ge at 2.55 Å, and one Ge atom has moved 0.9 Å towards the defect's site. At a charge of +1, it has 1 Se at 2.33 Å and 3 Ge at 2.44 to 2.50 Å, where Se had 3 Ge at 2.55 Å, and lies 0.8 Å off the site.", "In HSE06 some of the charge is in a band at a charge of 0, so that state is left out.", "The defect's own relaxation in HSE06 gained 0.03 eV at +1 and 0.02 eV at −1.", "These further numbers aren't settled. A state at a charge of 0 isn't counted, since some of the charge is in a band. If it is counted, then by HSE06's own states, at +1, 0 and −1, (+1/0) lies 0.06 eV above the valence-band top, and (0/−1) lies 0.08 eV above the valence-band top. The energy of so spread a hole depends on the cell. At its one k-point, the perfect crystal's highest filled level lies 0.15 eV below the valence-band top, and the hole gains up to 0.09 eV by exchange with itself.", "A charge of 0 came out stable in r²SCAN, and here its energy is only an estimate, so the level that skips it may be false.", "The level (+1/−1) lies so near the valence-band top that the charge +1 may not be stable."], "on DD-RSH-CAM": ["Our DFT code then relaxed the perfect cell and three of the defect's structures in DD-RSH-CAM, on the same lattice but without dispersion forces. The perfect cell's atoms moved by up to 0.02 Å, which gained 0.01 eV, and the defect's structures were given the same moves beforehand. The valence-band top and the gap of 1.41 eV are DD-RSH-CAM's by our DFT code for the crystal's own cell, whose atoms were relaxed likewise, but on a k-mesh and with its symmetry kept. That hardly changed the gap. DD-RSH-CAM's share of exact exchange falls from 100% at short range to 8% at long range, which is the inverse of the crystal's electronic permittivity, and is half way between at 0.4 Å.", "At each structure's end our DFT code searched for a lower electronic state, with the net spin free. The atoms were held in that search, so it can miss a state that is lower only once they have moved. For the states that count it found none more than 0.03 eV lower.", "With r²SCAN+rVV10, VASP also relaxed the states that are stable or nearly so in a larger supercell, of 144 atoms whose images lie 15.6 Å apart, and corrected them likewise. That changed their energies by +0.04 eV at +1 and +0.05 eV at −1. In that cell they and the perfect crystal were last relaxed with four k-points in place of one, which by itself changed their energies by up to 0.01 eV. DD-RSH-CAM wasn't run in that cell, and its energies at those charges are given the same changes. Any other charge takes the change of the nearest one that was repeated.", "As the Fermi level rises through the gap, the defect's charge goes from +1 to −1. (+1/−1) lies 0.06 eV above the valence-band top and 1.35 eV below the conduction-band bottom. It takes more than one electron at once, but there the charge 0 lies 0.02 eV higher by a hydrogen-like estimate, so near that a negative U isn't shown.", "Counting from the valence-band top, the study from r²SCAN+rVV10's energies, in HSE06's gap of 1.5 eV, has (0/−1) shallow, about 0.042 eV from the valence-band top by a hydrogen-like model.", "At a charge of −1, it has 4 Ge at 2.44 to 2.53 Å, where Se had 3 Ge at 2.55 Å, and one Ge atom has moved 0.9 Å towards the defect's site. At a charge of +1, it has 1 Se at 2.33 Å and 3 Ge at 2.45 to 2.51 Å, where Se had 3 Ge at 2.55 Å, and lies 0.8 Å off the site.", "In DD-RSH-CAM some of the charge is in a band at a charge of 0, so that state is left out.", "The defect's own relaxation in DD-RSH-CAM gained 0.03 eV at +1 and 0.02 eV at −1.", "These further numbers aren't settled. A state at a charge of 0 isn't counted, since some of the charge is in a band. If it is counted, then by DD-RSH-CAM's own states, at +1, 0 and −1, (0/−1) lies 0.14 eV above the valence-band top. The energy of so spread a hole depends on the cell. At its one k-point, the perfect crystal's highest filled level lies 0.15 eV below the valence-band top, and the hole gains up to 0.13 eV by exchange with itself.", "A charge of 0 came out stable in r²SCAN, and here its energy is only an estimate, so the level that skips it may be false.", "The level (+1/−1) lies so near the valence-band top that the charge +1 may not be stable."]}, "run_times": ["HSE06 single point, with a search for lower states, in our DFT code (64 atoms): 206 s on 8 vCPUs (AMD EPYC).", "HSE06 relaxation, with a search for lower states, in our DFT code, 4 runs (64 atoms): 131 to 1,423 s each on 8 vCPUs (AMD EPYC, Intel Xeon).", "HSE06 band edges of the host in our DFT code (16 atoms): 18 s on 16 vCPUs (AMD EPYC).", "HSE06 relaxation of the host's own cell in our DFT code (16 atoms): 236 s on 8 vCPUs (Intel Xeon).", "HSE06 band edges of the host in our DFT code (16 atoms): 35 s on 8 vCPUs (AMD EPYC).", "DD-RSH-CAM single point, with a search for lower states, in our DFT code (64 atoms): 311 s on 8 vCPUs (AMD EPYC).", "DD-RSH-CAM relaxation, with a search for lower states, in our DFT code, 4 runs (64 atoms): 286 to 990 s each on 8 vCPUs (AMD EPYC, Intel Xeon).", "DD-RSH-CAM band edges of the host in our DFT code (16 atoms): 32 s on 16 vCPUs (AMD EPYC).", "DD-RSH-CAM relaxation of the host's own cell in our DFT code (16 atoms): 495 s on 8 vCPUs (Intel Xeon).", "DD-RSH-CAM band edges of the host in our DFT code (16 atoms): 177 s on 8 vCPUs (Intel Xeon).", "HSE06 single point of a reference in our DFT code, 2 runs (3 to 4 atoms): 9 to 17 s each on 8 vCPUs (AMD EPYC).", "r²SCAN+rVV10 single point, with a search for lower states, in our DFT code, 2 runs (64 atoms): 111 to 227 s each on 8 vCPUs (Intel Xeon).", "r²SCAN+rVV10 single point of a reference in our DFT code, 2 runs (3 to 4 atoms): 3 to 10 s each on 8 vCPUs (AMD EPYC, Intel Xeon)."]}